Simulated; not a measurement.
{"fragment": "CHCHNH2", "formula": "C2H4N", "face": "NiSi₂(111)", "about": "Part of a network of reactions for the thermal atomic layer deposition of NiSi2 on itself. The slab was cut from the crystal at rev-vdW-DF2's lattice (a = 5.437 Å), and is 10.9 Å thick, with its lowest 50% of atoms held and Si outermost. In rev-vdW-DF2 it had the lowest surface energy of 18 endings of 9 low-index faces that aren't polar, each in its smallest cell, at chemical potentials midway between those of the film's equilibria with its two neighbouring solids. In rev-vdW-DF2's tests of this slab with Cl, CO and an adatom, a finer k-mesh than the energies' moved an energy of adsorption by up to 0.02 eV (2.5%), a wider cell (where the site was the same) by 0.009 eV (1.1%), and more held layers by 0.01 eV (1.2%), where the percentages are of those energies' mean size.", "method": "Plane-wave PAW DFT. rev-vdW-DF2 made the structures and vibrations, from starts that learned potentials proposed, and r²SCAN+rVV10, optB88-vdW and RPBE are single points on those structures. optB88-vdW is close kin to rev-vdW-DF2, so their agreement shows little, and RPBE has no dispersion, so it binds large fragments too weakly. A star marks what is adsorbed. Each fragment is alone in its cell on a clean face, where a film that grows is crowded and rough. Energies are electronic, with no zero-point energy unless they say so. The slab is Ni36Si72, with its lowest 54 atoms held, in a cell of 1.15 nm² by 27.5 Å, with a dipole correction. Its k-mesh is 2×2 shifted for structures and 3×3 shifted for energies, which are extrapolated from a Gaussian smearing of 0.2 eV. Each energy had a search for lower electronic states. rev-vdW-DF2's also tested for a magnet, and the other methods have spin only where it found one. Free molecules and solids were relaxed in rev-vdW-DF2 too, in cells and meshes of their own, and each method has one cutoff for them and the slab. Atoms count as bonded within 1.22 times the sum of their covalent radii plus 0.1 Å, and hollows of different stacking aren't told apart. Wavenumbers are with the slab held still, so by the reduced mass the stretch of a bond to one of its atoms is too low, by up to about half where that atom is much the lighter.", "search": "The learned potential PET-MAD relaxed 112 starts, which were made by docking it at random sites. It then tried 64 changes to the lowest. Another learned potential relaxed 144 more starts. DFT relaxed 5 of the proposed structures.", "known_errors": ["Against 9 binding energies of H, O and small molecules on Ru, Rh and Ir, derived from measurements, the mean absolute error was 0.33 eV (29% of the mean size) in rev-vdW-DF2, 0.49 (43%) in r²SCAN+rVV10, 0.33 (29%) in optB88-vdW and 0.29 (25%) in RPBE. In rev-vdW-DF2, all of them were too strong. RPBE's error is mostly that of NH₃ and two alkanes, which it binds too weakly or not at all. In rev-vdW-DF2, 7 differences between them of over 0.2 eV (0.61 on average) were 25% off, and 100% had the right sign. So rev-vdW-DF2 missed our pass mark (0.2 eV and 25%, with differences under 50% off and 85% right in sign). Trends between faces are barely tested. No measured case had a halogen, a precursor or a large ligand, or was on Mo or a compound.", "A random 75 early fragments were searched again, about three times as hard and from another seed. In rev-vdW-DF2 that found a state over 0.1 eV lower (3% of a mean formation energy) in 6 of them, by at most 0.8 eV. The larger ones among them had had about 50 to 65 starts on PET-MAD, where later ones have 112."], "formation_energy_eV": {"reaction": "2 CH4(g) + NH3(g) → CHCHNH2* + 3.5 H2(g)", "rev-vdW-DF2": 2.11, "r²SCAN+rVV10": 2.32, "optB88-vdW": 2.03, "RPBE": 2.91, "range": "0.88 eV, 38% of their mean size (0.29 eV without RPBE)", "signs": "agree"}, "in_rev-vdW-DF2": {"bonded": "C to 1 Si", "bonds_to_the_slab_Å": {"C1–Si(s)": [1.84]}, "own_bonds_Å": {"C1–H2": 1.09, "C1–C3": 1.36, "C3–H4": 1.09, "C3–N5": 1.36, "N5–H6": 1.02, "N5–H7": 1.01}, "bader_charge_e": -0.59, "bader_charges_e": {"C1": -0.77, "H2": 0.03, "C3": 0.46, "H4": 0.04, "N5": -1.13, "H6": 0.39, "H7": 0.4}, "work_function_eV": {"clean": 4.74, "with_it": 4.08}, "largest_move_of_a_slab_atom_Å": 0.07, "poses_and_their_eV_above_it_on_the_structures_mesh": [["C to 1 Si", 0.0], ["C to 1 Si", 0.03], ["C to 1 Si", 0.09], ["C to 1 Si; N to 1 Si", 0.33], ["C to 1 Ni and 1 Si; C to 1 Si", 0.58]], "structure_Å": "C1 0.00 0.00 1.90; H2 -0.08 -1.02 2.30; C3 -0.07 1.00 2.83; H4 -0.23 0.74 3.88; N5 -0.01 2.34 2.61; H6 0.35 2.71 1.73; H7 0.03 2.97 3.40; Si(s) 0.13 0.11 0.07"}, "run_times": ["a search for a fragment's poses with the learned potential PET-MAD (115 atoms): 819 s on 16 vCPUs (AMD EPYC).", "relaxations with a learned potential, and not DFT (115 atoms): 18 s on one shared H100.", "rev-vdW-DF2 relaxation of a slab, 6 runs (108 to 115 atoms): 33 to 288 s each on 16 vCPUs (AMD EPYC, Intel Xeon).", "rev-vdW-DF2 single point on a slab, with a search for lower electronic states, 3 runs (108 to 115 atoms): 26 to 386 s each on 16 vCPUs (AMD EPYC).", "r²SCAN+rVV10 single point on a slab, with a search for lower electronic states, 2 runs (108 to 115 atoms): 128 to 200 s each on 16 vCPUs (AMD EPYC).", "optB88-vdW single point on a slab, with a search for lower electronic states, 2 runs (108 to 115 atoms): 47 to 72 s each on 16 vCPUs (AMD EPYC).", "RPBE single point on a slab, with a search for lower electronic states, 2 runs (108 to 115 atoms): 45 to 55 s each on 16 vCPUs (AMD EPYC).", "rev-vdW-DF2 force constants of an adsorbate by finite differences in the DFT code, 2 runs (115 atoms): 307 to 1,127 s each on 16 vCPUs (AMD EPYC, Intel Xeon)."]}